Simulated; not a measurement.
{"formula": "Nb0.75Ti0.25NiP", "space_group": "Pnma", "property": "random alloy", "of": {"alloy": "Nb1-xTixNiP", "x": 0.25}, "method": {"name": "r²SCAN on a special quasirandom cell of 60 atoms, at 0 K and without the entropy of mixing", "program": "The DFT code, and icet 4.0 for the arrangement", "known_error": "We have no test on such alloys, and in our tests on eight alloys of two metals, the mixing energy missed the measured or fitted one by 17 meV per atom on average, and by 48 in Cu–Au."}, "caution": "Some of these results are doubtful; see the notes after them.", "values": {"mixing_energy_meV_per_atom": 0.2, "interaction_parameter_eV_per_shared_site": 0.003, "formation_energy_eV_per_atom": -0.967, "net_spin_moment_μB_per_atom": 0.0, "density_g_per_cm3": 7.45, "volume_Å3_per_atom": 12.73, "volume_above_vegards_law_percent": 0.1}, "structure": {"cell": {"a": 6.102, "b": 3.571, "c": 7.012}, "sites": [[{"Nb": 0.75, "Ti": 0.25}, "4c", 0.0217, 0.25, 0.1681], ["Ni", "4c", 0.1504, 0.25, 0.5682], ["P", "4c", 0.2814, 0.25, 0.8786]], "relaxed_in": "r²SCAN", "starting_structure": "one between the relaxed NbNiP and TiNiP, both begun in the structure of NbNiP, which is a calculated one from the Materials Project"}, "ground_state": {"method": "r²SCAN", "program": "dft", "energy_above_hull_meV_per_atom": 0}, "notes_on_the_results": {"notes": ["The mixing energy takes the end members on the cell's own k-points, and would be 0.2 meV per atom with them on their usual meshes. In our tests on small cells of metals, the k-points left errors of up to 4 meV per atom in the mixing energy.", "Neither end member was found to have moments, and the cell was started with parallel spins on Nb. Another cell, which was started without spin, gave a mixing energy of 0.2 meV per atom, at x = 0.25. No other start was tried, so a lower state may exist.", "The cell ended with next to no moment.", "The structure is the supercell's average, in NbNiP's symmetry, and the atoms lie up to 0.04 Å from its sites. A learned potential took the relaxation's first steps, and DFT finished it.", "The formation energy is relative to bcc Nb, ω-Ti (lower in r²SCAN than its usual form), ferromagnetic fcc Ni and black P (measured enthalpies usually start from red P or else from white P, which lies higher)."]}, "run_times": {"this_property": ["r²SCAN single point, 5 runs (12 atoms): from 11 s (224 k-points, spin-polarised, light settings) to 27 s (588 k-points) on 4 vCPUs, summing to 90 s.", "r²SCAN relaxation (12 atoms, 240 k-points, 6 steps): 16 s on 4 vCPUs (AMD EPYC 9R45).", "r²SCAN single point with band energies, 3 runs (12 atoms, 320 k-points): from 16 s (bands at 33 k-points) to 80 s (bands at 256 k-points) on 4 vCPUs, summing to 2.1 min.", "r²SCAN single point with band energies (12 atoms, 320 k-points, bands at 765 k-points): 15 s on 16 vCPUs (AMD EPYC).", "The learned potential PET-OMat, first guess at the structure, which DFT may not use (12 atoms): 12 s on 4 vCPUs (AMD EPYC).", "r²SCAN single point, 10 runs (12 atoms): from 9 s (240 k-points, light settings) to 29 s (224 k-points, spin-polarised, light settings) on 4 vCPUs (AMD EPYC), summing to 2.9 min.", "r²SCAN single point, 7 runs: from 11 s (12 atoms, 224 k-points, spin-polarised, light settings) to 3.5 min (60 atoms, 150 k-points) on 16 vCPUs (AMD EPYC), summing to 8.2 min.", "r²SCAN relaxation, 5 runs: from 21 s (12 atoms, 270 k-points, spin-polarised, 6 steps) to 6.2 min (60 atoms, 60 k-points, spin-polarised, 5 steps) on 16 vCPUs (AMD EPYC), summing to 16 min.", "r²SCAN single point with band energies (12 atoms, 320 k-points, bands at 256 k-points): 10 s on 16 vCPUs (AMD EPYC).", "The learned potential PET-OMat, relaxations of the shaken end members, with the choice of their supercell (60 atoms): 25 s on 4 vCPUs (Intel Xeon).", "icet and the learned potential PET-OMat, search for a special quasirandom structure, and its relaxation to start DFT from (60 atoms): 31 s on 4 vCPUs (Intel Xeon).", "Together these used 7.2 vCPU-hours.", "Its runs, timed or not, include those on its pure end members."]}}